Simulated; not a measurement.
{"formula": "BaCuGa", "space_group": "P2_13", "property": "plasma frequency and Fermi velocity", "method": {"name": "r²SCAN", "program": "The DFT code and BoltzTraP2 26.3.1", "known_error": "In our tests on 28 metals, its plasma frequencies missed the measured ones by 13% in the median and were mostly too high, most of all in the magnets Fe and FeSn, at 1.7 and 2.6 times the measured."}, "notes": ["BoltzTraP2 interpolated the bands from 48 irreducible k-points. The sums over the Fermi surface are at 300 K, without spin–orbit coupling. The plasma frequency is Drude's, unscreened. All electrons are taken to have one mean free path λ, which isn't calculated. Correlations that make electrons heavier are left out."], "structure": {"cell": {"a": 6.752}, "sites": [["Ba", "4a", 0.1063, 0.1063, 0.1063], ["Cu", "4a", 0.8413, 0.8413, 0.8413], ["Ga", "4a", 0.4045, 0.4045, 0.4045]], "relaxed_in": "r²SCAN", "starting_structure": "a calculated one from the Alexandria database"}, "values": {"plasma_frequency_eV": 1.72, "rms_fermi_velocity_1e5_m_per_s": 3.59, "resistivity_times_mean_free_path_1e-16_ohm_m2": 63.3}, "ground_state": {"method": "r²SCAN", "program": "dft", "energy_above_hull_meV_per_atom": 0, "magnetic_order": "none"}, "notes_on_the_results": {"notes": ["On their own k-mesh, these sums have 0.22 states per eV and atom at the Fermi level."]}, "run_times": {"this_property": ["r²SCAN single point with band energies, 2 runs (12 atoms, 128 k-points): 24 s (bands at 22 k-points) and 39 s (bands at 48 k-points) on 4 vCPUs (AMD EPYC).", "r²SCAN single point with band energies (12 atoms, 128 k-points, bands at 320 k-points): 55 s on 16 vCPUs (AMD EPYC).", "BoltzTraP2, band interpolation and Boltzmann transport, 2 runs (12 atoms, 8 bands): 2 s (22 irreducible k-points) and 2 s (48 irreducible k-points) on 4 vCPUs (AMD EPYC).", "Together these used 19 vCPU-minutes."]}}